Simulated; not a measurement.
{"formula": "Ca3IrZn", "space_group": "P2_1/c", "property": "relaxed structure and formation energy", "method": {"name": "r²SCAN", "program": "our DFT code", "known_error": "On alloys and other crystals with few anions or none in our tests, it missed measured formation enthalpies by 0.05 eV per atom and volumes by 1.5% on average. Its competing phases and elements may have used any of our builds. Put on one zero, their energies agreed within 0.13 meV per atom in nine of ten, but about one magnetic run in fifty ended in another state."}, "notes": ["A learned potential took the relaxation's first steps, and DFT finished it. No distortion of lower symmetry was looked for, except any that an order of spins or orbitals brings, so the crystal may be unstable against one.", "The values with spin–orbit coupling rest on a further run, with no atom moved. All the others leave it out. In our tests on six compounds, our DFT code and VASP differed by 0.01 eV per atom on average in the coupling's effect on the formation energy.", "The hull is built from a list of measured and predicted phases of these elements, in the same method. Most of those were relaxed by a learned potential and then loosely by DFT, which in a few left the potential's cell as it was.", "In our tests the cohesive energies of 22 transition metals missed by 0.4 eV per atom on average, and a compound carries its elements' errors in proportion.", "The states at the Fermi level are averaged over about 0.1 eV.", "A label such as Ca1 counts that element's sites, in the structure's order.", "The formation energy is relative to fcc Ca, fcc Ir and hcp Zn.", "Our list of phases has no other structure of this formula, so none was compared."], "values": {"formation_energy_eV_per_atom": -0.312, "energy_above_hull_meV_per_atom": 46, "cohesive_energy_eV_per_atom": 3.28, "band_gap_eV": 0.0, "states_at_fermi_level_per_eV_per_atom": 0.65, "unenhanced_sommerfeld_coefficient_mJ_per_K2_per_mol_of_atoms": 1.54, "density_g_per_cm3": 4.79, "volume_Å3_per_atom": 26.17, "magnetic_order": "none", "formation_energy_with_spin_orbit_eV_per_atom": -0.297, "band_gap_with_spin_orbit_eV": 0.0, "states_at_fermi_level_with_spin_orbit_per_eV_per_atom": 0.64, "dimensions_of_bonding": 3, "is_polar": false, "nearest_neighbours_Å": {"Ir–Zn": 2.49, "Ca–Ir": 2.84}, "neighbours": {"Ca1": "3 Ir (1 at 2.90, 1 at 2.99 and 1 at 3.20 Å), 2 Zn at 3.05 and 3.24 Å and 7 Ca at 3.38 to 3.68 Å", "Ca2": "3 Ir (1 at 3.02, 1 at 3.06 and 1 at 3.22 Å), 3 Zn (1 at 3.07, 1 at 3.66 and 1 at 3.78 Å) and 8 Ca at 3.38 to 3.89 Å", "Ca3": "2 Ir at 2.84 and 3.07 Å, 3 Zn (1 at 3.12, 1 at 3.13 and 1 at 3.39 Å) and 7 Ca at 3.41 to 3.89 Å", "Ir": "1 Zn at 2.49 Å and 8 Ca at 2.84 to 3.22 Å", "Zn": "1 Ir at 2.49 Å, 8 Ca at 3.05 to 3.78 Å and 1 Zn at 3.51 Å"}, "lowest_mixture_of_other_formulas": [{"formula": "Ca3IrZn2", "space_group": "Pnma", "share_of_atoms": 0.6, "formation_energy_eV_per_atom": -0.378, "structure_is_from": "Alexandria"}, {"formula": "Ca3Ir", "space_group": "Pnma", "share_of_atoms": 0.4, "formation_energy_eV_per_atom": -0.327, "structure_is_from": "Alexandria"}], "energy_above_that_mixture_meV_per_atom": 46}, "structure": {"cell": {"a": 6.774, "b": 7.729, "c": 10.005, "beta": 92.3}, "sites": [["Ca", "4e", 0.1663, 0.1379, 0.4139], ["Ca", "4e", 0.2044, 0.5417, 0.6085], ["Ca", "4e", 0.2844, 0.5156, 0.2259], ["Ir", "4e", 0.0566, 0.7297, 0.8548], ["Zn", "4e", 0.4085, 0.6944, 0.9316]], "relaxed_in": "r²SCAN", "before_relaxation": {"source": "a calculated one from the Alexandria database", "space_group": "P2_1/c", "cell": {"a": 6.884, "b": 7.737, "c": 10.029, "beta": 93.63}, "sites": [["Ca", "4e", 0.1614, 0.1366, 0.414], ["Ca", "4e", 0.2019, 0.5443, 0.6096], ["Ca", "4e", 0.2859, 0.5104, 0.2309], ["Ir", "4e", 0.0568, 0.7324, 0.8553], ["Zn", "4e", 0.4115, 0.6915, 0.9355]]}}, "notes_on_the_results": {"notes": ["No lower state came from starting with parallel or opposed spins."]}, "run_times": {"relaxation_and_ground_state": ["The learned potential PET-MAD, first guess at the structure, which DFT may not use (20 atoms): 13 s on 4 vCPUs (AMD EPYC).", "Our DFT code, r²SCAN single point (20 atoms, 24 k-points, spin-polarised): 42 s on 4 vCPUs (AMD EPYC).", "Our DFT code, r²SCAN single point, 12 runs (20 atoms): from 6 s (72 k-points, light settings) to 74 s (72 k-points, spin-polarised, light settings) on 16 vCPUs, summing to 5.8 min.", "Our DFT code, r²SCAN relaxation (20 atoms, 80 k-points, 6 steps): 22 s on 16 vCPUs (AMD EPYC).", "Our DFT code, r²SCAN single point with band energies (20 atoms, 96 k-points, bands at 148 k-points): 25 s on 16 vCPUs (AMD EPYC).", "Our DFT code, r²SCAN single point with density of states (20 atoms, 36 k-points, 288-point k-mesh for the density of states): 18 s on 16 vCPUs (AMD EPYC).", "Our DFT code, r²SCAN+SOC single point with density of states (20 atoms, 36 k-points, 288-point k-mesh for the density of states): 72 s on 16 vCPUs (AMD EPYC).", "Together these used 2.2 vCPU-hours."]}}